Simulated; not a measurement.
{"formula": "PtTi3S8", "space_group": "R-3m", "property": "one free layer's structure and bands, and the energy to peel it off the crystal", "method": {"name": "r²SCAN+rVV10, with HSE06 for the gap that is marked so", "program": "dft", "known_error": "In our tests its exfoliation energies lay within the wide scatter of measurements for three crystals and 35% under the one measurement for a fourth, the gaps of 11 monolayers were on average a fifth narrower than tunnelling spectra give on a substrate (which itself narrows them), and the ionisation energies of three dichalcogenides were within 0.15 eV of the usual values on a substrate, so that with the narrow gaps their affinities came out 0.4 to 0.6 eV too large, while wide-gap BN's ionisation energy was 1.5 eV too small. Those tests were all without HSE06."}, "notes": ["Those differ slightly, which adds to the error of any difference between the runs, and can by itself fail a check.", "The layer's other figures leave out spin–orbit coupling.", "The shortest contact between the crystal's layers is S–S.", "The layer was relaxed with about 14 Å of vacuum between its images, keeping its symmetry, and wasn't tested for distortions or unstable vibrations. Its cell is converged to about 0.3% by its stress, with any steps made between relaxations in fixed cells.", "The space group and the ground state are the bulk crystal's, as are the sizes of the errors in the later notes, though their warnings about the method hold for the layer too."], "caution": "Some of these results are doubtful; see the notes after them.", "values": {"exfoliation_energy_meV_per_Å2": 19.0, "exfoliation_energy_meV_per_atom": 63, "exfoliation_energy_from_a_better_stacking_meV_per_Å2": 21.1, "layer_band_gap_eV": 0.44, "layer_gap_is_direct": true, "layer_valence_top_at": "Γ", "layer_conduction_bottom_at": "Γ", "layer_band_gap_hse06_eV": 0.95, "layer_band_gap_with_spin_orbit_eV": 0.39, "layer_ionisation_energy_eV": 6.15, "layer_electron_affinity_eV": 5.71, "layer_magnetic_order": "none", "layer_thickness_between_outermost_nuclei_Å": 2.84, "layer_strain_when_freed_percent": 0.0, "layer_spacing_in_the_crystal_Å": 5.93, "shortest_contact_between_layers_Å": 3.67}, "structure": {"free_layer": {"layer_group_in_its_standard_setting": "p-3m1", "cell": {"a": 6.796, "b": 6.796, "gamma": 120.0}, "columns": ["element", "x", "y", "height_Å"], "atoms": [["Pt", 0.0, 0.0, 0.0], ["Ti", 0.0, 0.5, 0.0], ["Ti", 0.5, 0.0, 0.0], ["Ti", 0.5, 0.5, 0.0], ["S", 0.1651, 0.3302, -1.422], ["S", 0.1651, 0.8349, -1.422], ["S", 0.6698, 0.8349, -1.422], ["S", 0.6667, 0.3333, -1.4], ["S", 0.3333, 0.6667, 1.4], ["S", 0.3302, 0.1651, 1.422], ["S", 0.8349, 0.1651, 1.422], ["S", 0.8349, 0.6698, 1.422]], "relaxed_in": "r²SCAN+rVV10"}, "bulk_crystal": {"cell": {"a": 6.796, "c": 17.798}, "sites": [["Pt", "3a", 0, 0, 0], ["Ti", "9e", 0.5, 0, 0], ["S", "6c", 0, 0, 0.2546], ["S", "18h", 0.1652, 0.8348, 0.0799]], "relaxed_in": "r²SCAN+rVV10", "starting_structure": "a calculated one from the Alexandria database"}}, "ground_state": {"method": "r²SCAN+rVV10", "program": "dft", "energy_above_hull_meV_per_atom": 63, "magnetic_order": "none"}, "notes_on_the_results": {"notes": ["By an estimate from runs of rigid layers, the crystal would gain 2.1 meV/Å² by sliding its layers to another stacking.", "Where the edges lie is less sure than the gap, since other valleys may come close.", "In HSE06, by the DFT code, at the same positions and without spin–orbit coupling, the layer's gap is 0.95 eV, direct or nearly so. The crystal's gap in HSE06 is 0.79 eV.", "In the DFT code's r²SCAN+rVV10, the layer's gap is 0.39 eV with spin–orbit coupling and 0.44 eV without. The gaps alone don't show whether it has inverted the bands.", "The remaining notes are on the crystal's structure and ground state.", "The crystal's relaxation began in space group C2/m with 12 atoms in the primitive cell, and ended within 0.03 Å of the higher symmetry of space group R-3m.", "In r²SCAN+rVV10, a gap as narrow as this crystal's is often half the real one, or less."]}, "run_times": {"this_property": ["r²SCAN+rVV10 single point, 8 runs (12 atoms, 175 k-points): 7 to 11 s each on 16 vCPUs (AMD EPYC), summing to 65 s.", "r²SCAN+rVV10 single point, 3 runs (12 atoms, cell with vacuum): from 11 s to 16 s (both of those: 25 k-points) on 4 vCPUs (AMD EPYC), summing to 41 s.", "r²SCAN+rVV10 relaxation in a fixed cell, 2 runs (12 atoms, 25 k-points, cell with vacuum): 8 s (4 steps) and 10 s (3 steps) on 16 vCPUs (AMD EPYC).", "r²SCAN+rVV10 single point with band energies, 3 runs (12 atoms, 25 k-points, cell with vacuum): from 8 s (bands at 15 k-points) to 14 s (bands at 51 k-points) on 16 vCPUs (AMD EPYC), summing to 31 s.", "r²SCAN+rVV10 single point with band energies (12 atoms, 25 k-points, bands at 13 k-points, cell with vacuum): 17 s on 4 vCPUs (AMD EPYC).", "HSE06 single point with band energies (12 atoms, 36 k-points, bands at 2 k-points, cell with vacuum): 21 s on 32 vCPUs (AMD EPYC).", "HSE06 single point (12 atoms, 36 k-points, cell with vacuum): 19 s on 32 vCPUs (AMD EPYC).", "HSE06 single point (12 atoms, 4×4×4 k-mesh): 20 s on 16 vCPUs (AMD EPYC).", "HSE06 single point (12 atoms, 4×4×4 k-mesh): 63 s on 16 vCPUs (AMD EPYC).", "r²SCAN+rVV10+SOC single point with band energies, 2 runs (12 atoms, 36 k-points, cell with vacuum): 13 s (bands at 7 k-points) and 16 s (with a search for the band edges over many further k-points) on 16 vCPUs (AMD EPYC).", "Together these used 85 vCPU-minutes."]}}